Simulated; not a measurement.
{"formula": "AgBi2O3F", "space_group": "P2_1/m", "property": "electronic permittivity and Born charges", "method": {"name": "HSE06 perturbation theory, with the ions held, on the structure from r²SCAN+rVV10", "program": "dft", "known_error": "In our tests of HSE06 on 19 crystals without moments, the electronic permittivity was typically 2% from the measured one, and at worst 35% too low."}, "notes": ["The indices and the reflectance, at normal incidence, hold well below the gap and above the vibrations, and the polarisability is by Clausius and Mossotti's relation. A single permittivity is a mean over directions, and the single index and the reflectance follow from the mean electronic permittivity. The principal indices are listed lowest first, and the birefringence is their spread.", "Tensors have x along a and y in the plane of a and b, and a Born tensor is that of the atom at its site's listed position, with a row for each direction of the field. An element's sites are numbered in the structure's order.", "The structure's stability wasn't tested in HSE06.", "The values leave out spin–orbit coupling.", "The remaining notes are on the crystal's structure and ground state.", "r²SCAN+rVV10 puts Cu's and Ag's filled d levels too high, so such a compound's gap is typically 0.8 to 1.5 eV too narrow, and can close.", "With spin–orbit coupling a gap in r²SCAN+rVV10 is usually too narrow, so it needn't be nearer the real one than the gap without."], "caution": "Some of these results are doubtful; see the notes after them.", "values": {"electronic_permittivity": 5.01, "refractive_index": 2.24, "principal_refractive_indices": [2.118, 2.241, 2.353], "birefringence": 0.235, "reflectance_below_the_gap": 0.146, "electronic_polarisability_Å3_per_formula_unit": 15.3, "electronic_permittivity_tensor": [[4.75, 0, -0.27], [0, 5.54, 0], [-0.27, 0, 4.76]], "born_charges_e": [{"site": "Ag", "mean": 1.14, "tensor": [[1.2, 0, 0.41], [0, 0.76, 0], [0.54, 0, 1.45]]}, {"site": "Bi1", "mean": 4.32, "tensor": [[4.22, 0, -0.73], [0, 5.47, 0], [-0.61, 0, 3.27]]}, {"site": "Bi2", "mean": 4.1, "tensor": [[3.46, 0, -0.62], [0, 5.23, 0], [-0.94, 0, 3.6]]}, {"site": "O1", "mean": -2.47, "tensor": [[-2.03, 0, -0.02], [0, -3.37, 0], [-0.03, 0, -2.01]]}, {"site": "O2", "mean": -2.57, "tensor": [[-2.43, 0, 1.25], [0, -2.52, 0], [0.91, 0, -2.75]]}, {"site": "O3", "mean": -2.6, "tensor": [[-2.77, 0, 0.26], [0, -3.2, 0], [0.46, 0, -1.83]]}, {"site": "F", "mean": -1.91, "tensor": [[-1.65, 0, -0.55], [0, -2.35, 0], [-0.33, 0, -1.73]]}]}, "structure": {"cell": {"a": 7.61, "b": 3.542, "c": 8.478, "beta": 100.89}, "sites": [["Ag", "2e", 0.0587, 0.25, 0.3776], ["Bi", "2e", 0.1947, 0.25, 0.9851], ["Bi", "2e", 0.5783, 0.25, 0.3243], ["O", "2e", 0.3146, 0.25, 0.5308], ["O", "2e", 0.8053, 0.25, 0.2111], ["O", "2e", 0.9161, 0.25, 0.8816], ["F", "2e", 0.5188, 0.25, 0.8729]], "relaxed_in": "r²SCAN+rVV10", "starting_structure": "a calculated one from the Open Quantum Materials Database"}, "ground_state": {"method": "r²SCAN+rVV10", "program": "dft", "energy_above_hull_meV_per_atom": 50, "magnetic_order": "none"}, "notes_on_the_results": {"notes": ["Those differ slightly, which adds to the error of any difference between the runs, and can by itself fail a check.", "The field's k-mesh was a little too coarse. So HSE06's response is corrected by two thirds of the change that r²SCAN shows from that mesh to a converged one, since HSE06's electronic permittivity changed by about that share in our tests. Uncorrected, the mean electronic permittivity is 4.95."]}, "run_times": {"this_property": ["HSE06 single point (14 atoms, 24 k-points): 21 s on 16 vCPUs (Intel Xeon).", "HSE06 DFPT permittivity and Born charges with their ground state (14 atoms, 24 k-points): 6.1 min on 16 vCPUs (AMD EPYC).", "r²SCAN DFPT permittivity and Born charges with their ground state (14 atoms, 24 k-points): 27 s on 16 vCPUs (AMD EPYC).", "r²SCAN DFPT permittivity and Born charges with their ground state (14 atoms, 72 k-points, further k-points of its own for the field's response): 15 s on 16 vCPUs (AMD EPYC).", "Together these used 1.9 vCPU-hours."]}}